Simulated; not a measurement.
{"formula": "MgPd5Zn2", "space_group": "I4/mmm", "property": "phonon-limited electrical resistivity", "method": {"name": "Harmonic phonons and their coupling to the electrons by linear response in r²SCAN, without spin–orbit coupling, and then the Boltzmann equation, whose result our own script scales to the converged plasma energy", "program": "dft", "known_error": "In our tests it gave 0.35 to 1.6 times the measured resistivities of 37 compounds, and typically 0.85 times."}, "notes": ["Mg and Zn are ordered here on sites with like surroundings, over which a real sample may mix them at random. The resistivity is the ordered model's. Scattering by disorder is left out, and can far outweigh the phonons', so the disordered alloy's may be many times higher.", "The mesh of phonons stands for a supercell 11 Å wide. The electrons' smearing of 0.4 eV, with which the phonons were calculated, can hide a weak charge-density wave. For the sums over the Fermi surface, the phonons and their coupling were interpolated onto a much denser mesh.", "The resistivity that is given without an axis is the inverse of the conductivity's mean over directions, the mean free path is a mean too, and the plasma energy a root mean square.", "In our tests on 20 superconductors, λ in r²SCAN was typically 1.5 times the value inferred from experiment."], "caution": "Some of these results are doubtful; see the notes after them.", "structure": {"cell": {"a": 4.108, "c": 13.825}, "sites": [["Mg", "2a", 0, 0, 0], ["Pd", "2b", 0, 0, 0.5], ["Pd", "8g", 0, 0.5, 0.1357], ["Zn", "4e", 0, 0, 0.25]], "relaxed_in": "r²SCAN", "starting_structure": "a calculated one from the Alexandria database"}, "values": {"resistivity_300K_microohm_cm": 7.4, "resistivity_by_axis_300K_microohm_cm": {"a": 6.9, "c": 8.8}, "resistivity_rise_300K_percent_per_K": 0.35, "resistivity_77K_microohm_cm": 1.3, "resistivity_of_8nm_wire_along_best_of_three_axes_300K_microohm_cm": 31, "current_weighted_mean_free_path_300K_nm": 34, "drude_lifetime_300K_fs": 40, "electronic_thermal_conductivity_by_wiedemann_franz_300K_W_per_m_K": 99, "plasma_energy_eV": 4.1, "plasma_energy_by_axis_eV": {"a": 4.1, "c": 3.9}, "root_mean_square_fermi_speed_1e6_m_per_s": 0.73, "states_of_both_spins_at_fermi_level_per_eV_per_atom": 0.17, "electron_phonon_coupling_lambda": 0.1, "transport_electron_phonon_coupling": 0.11, "phonon_energy_below_which_half_of_the_transport_coupling_lies_meV": 14, "phonon_energy_below_which_half_of_the_resistivity_at_77K_lies_meV": 12}, "ground_state": {"method": "r²SCAN", "program": "dft", "energy_above_hull_meV_per_atom": 0, "magnetic_order": "none"}, "notes_on_the_results": {"notes": ["In μΩ cm, the resistivity is 1207 times the transport coupling, λ_tr, over the square of the plasma energy in eV, times 0.97 for how fully 300 K excites the phonons, and times 0.96 for the rest: the current favours the states that scatter least, and the bands change within kT of the Fermi level. The rise with temperature and the value at 77 K are by Ziman's formula, which at 77 K lay 10 to 80% above the full Boltzmann equation in our tests.", "The wire is a square one along a, the best of three directions at right angles, whose walls scatter every electron diffusely. Wires in other directions may differ: in our two tests on cubic metals, they gave up to 7% more in NiAl, and about twice as much in ReO₃.", "The mean free path isn't scaled to the converged plasma energy, and its convergence with the mesh for the Fermi surface wasn't checked. With an eighth of the points on the mesh for the Fermi surface, the resistivity comes out 1% higher, and the wire's differs by 1%. The full mesh's density of states is within 3% of the converged one. The phonons' own mesh wasn't refined. The phonons were calculated directly at none of the wavevectors that would double the primitive cell, so an instability there could be missed."]}, "run_times": {"this_property": ["r²SCAN single point, 2 runs (8 atoms): 7 s (72 k-points) and 28 s (800 k-points) on 4 vCPUs (Intel Xeon).", "r²SCAN relaxation (8 atoms, 400 k-points, 2 steps): 20 s on 4 vCPUs (Intel Xeon).", "r²SCAN DFPT electron–phonon coupling with its ground state, Boltzmann resistivity and Eliashberg equations (8 atoms, 243 k-points, 9-point q-mesh, 4,608-point fine k- and q-mesh): 20 min on 60 vCPUs (Intel Xeon).", "Together these used 20 vCPU-hours."]}}